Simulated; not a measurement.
{"formula": "Mg5TaIr6", "space_group": "Immm", "property": "optical response and colour of a metal", "method": {"name": "r²SCAN", "program": "dft", "known_error": "In our tests on 21 metals, its reflectance near 633 nm missed the measured one by 4 percentage points in the median, but by 19 to 28 in copper, TiN and AuAl₂, and in an earlier test by 38 in VN."}, "notes": ["The spectrum is that of independent particles, without local fields or spin–orbit coupling. The free electrons' damping isn't calculated, but taken as 0.1 eV. The transitions between bands are smeared by 0.1 eV, and their lifetimes, which would smooth peaks and dips, are left out.", "A reflectance is a flat surface's at normal incidence, and the colour is that of its mirror reflection in daylight. They and ε are means over polarisations. The film is free-standing and has that mean ε, and the sunlight is AM1.5G. The sphere is far smaller than the wavelength, and a value for a range is a mean over photon energy.", "The lowest plasmon is taken as the first energy at which ε₁ rises through zero with an ε₂ under 2, or under 5 if that zero is sharp. The strongest peak of energy loss can lie far higher. Over 8 eV ε₁ often grazes zero, so the plasmon can be many eV wide, and another zero could have counted. Its energy hasn't been tested against measurement."], "structure": {"cell": {"a": 4.383, "b": 6.235, "c": 13.113}, "sites": [["Mg", "2a", 0, 0, 0], ["Mg", "4i", 0, 0, 0.3303], ["Mg", "4j", 0.5, 0, 0.1672], ["Ta", "2d", 0.5, 0, 0.5], ["Ir", "4h", 0, 0.2464, 0.5], ["Ir", "8l", 0, 0.2522, 0.1642]], "relaxed_in": "r²SCAN", "starting_structure": "a calculated one from the Alexandria database"}, "values": {"unscreened_plasma_energy_of_free_electrons_eV": 5.5, "least_unscreened_plasma_energy_over_polarisations_eV": 4.82, "polarisation_of_plasmon_and_onset": "along b", "lowest_plasmon_eV": 19.35, "interband_onset_eV": null, "reflectance_percent": {"450 nm": 48, "550 nm": 55, "633 nm": 54, "650 nm": 54}, "permittivity_at_633_nm": {"ε1": -0.36, "ε2": 19}, "interband_ε2": {"0.5 eV": 71, "0.75 eV": 41, "1 eV": 19, "1.25 eV": 15, "1.5 eV": 16, "2 eV": 19, "3 eV": 14, "5 eV": 8.3}, "plasmonic_quality_−ε1/ε2_at_633_nm": 0.02, "colour_CIELAB": {"L*": 78, "a*": -1, "b*": 5, "C*": 6}, "sunlight_absorbed_by_an_opaque_piece_percent": 39, "daylight_through_a_10_nm_film_percent": 25, "width_of_hyperbolic_range_eV": 0.0, "absorption_of_a_small_sphere_in_water_um2_per_um3": {"400 to 700 nm": 16, "700 to 1350 nm": 6.6}, "mean_interband_ε2_from_800_to_2500_nm": 30}, "ground_state": {"method": "r²SCAN", "program": "dft", "energy_above_hull_meV_per_atom": 18, "magnetic_order": "none"}, "notes_on_the_results": {"notes": ["The free electrons' plasma energy is 5.50 eV (5.8 along a, 5.9 along b and 4.8 along c). The plasmon is given for light polarised along b, where the crystal conducts best. That polarisation's ε₁ first rises through zero at 1.46 eV, but with an ε₂ of 16 that is too damped to count as a plasmon. The lowest zero that is sharp, or has little loss, is the plasmon at 19.35 eV.", "Up to 8 eV, the mean ε₂ of the transitions between bands has a local peak of 19 at 2.0 eV. For light polarised along b, the ε₂ of the transitions between bands is already over 1 at 0.3 eV, the lowest energy that is looked at, so no onset is given. A clear window, in which it stays under 1 just above the plasmon, is looked for only where the plasmon lies under 5 eV.", "At 633 nm, by axis, ε is −2.8 + 18i along a, 5.0 + 20i along b and −3.3 + 20i along c. Depending on the polarisation, it reflects 55% along a, 51% along b and 57% along c, a contrast of 6 points.", "The absorption of a small sphere of it in water has no strong, clear peak between 0.5 and 5 eV, but rises to 56 μm² per μm³ by 5 eV. The sphere's plasmon needs ε₁ near −3.5 and a small ε₂.", "From 1.47 eV to 2.17 eV, ε₁ is negative for one polarisation and positive for another, and that is the widest of several such stretches. But to count as hyperbolic it has to be larger in size than ε₂ in both, and no such range is 0.05 eV wide. Within that stretch it comes nearest at 2.01 eV, where ε is −2.6 + 17i along a, 4.2 + 22i along b and −3.5 + 19i along c."]}, "run_times": {"this_property": ["r²SCAN single point with independent-particle optics (12 atoms, 320 k-points, 160-point k-mesh for the optics, 174 bands, k·p interpolation between the k-points): 2.2 min on 4 vCPUs (AMD EPYC)."]}}